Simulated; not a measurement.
{"formula": "Hf2Mn3Si4", "space_group": "P2_1/c", "property": "altermagnetism and spin splitting", "method": {"name": "r²SCAN", "program": "dft", "known_error": "Its classing of a given order agreed with a second analysis for all 137 antiferromagnets in our tests, so it is as sure as the calculated order and structure."}, "notes": ["These values belong to the calculated collinear order, which may well not be the real one, and another order would have others.", "The values leave out spin–orbit coupling.", "The remaining notes are on the crystal's structure and ground state.", "r²SCAN can give a metal moments that are too large, or that the real one lacks, and can choose the wrong order."], "values": {"is_altermagnet": false, "largest_spin_moment_within_a_sphere_μB": 2.96, "best_other_order_less_best_altermagnet_meV_per_magnetic_atom": -67}, "structure": {"cell": {"a": 6.499, "b": 6.588, "c": 6.454, "beta": 109.78}, "sites": [["Hf", "4e", 0.3095, 0.1727, 0.4397], ["Mn", "2a", 0, 0, 0], ["Mn", "4e", 0.2574, 0.6645, 0.254], ["Si", "4e", 0.0044, 0.6291, 0.8688], ["Si", "4e", 0.4148, 0.5458, 0.6409]], "relaxed_in": "r²SCAN", "starting_structure": "a calculated one from the Alexandria database"}, "ground_state": {"method": "r²SCAN", "program": "dft", "energy_above_hull_meV_per_atom": 11, "magnetic_order": "antiferromagnetic"}, "notes_on_the_results": {"notes": ["In the calculated order, spins are parallel out to 3.42 Å, and opposed in all of the Mn2–Mn2 pairs at 4.24 Å and in none at 4.38 Å. An element's sites are numbered as they come in the structure. The real crystal's pattern can be another.", "It isn't an altermagnet, since a translation takes one spin's atoms to the other's, which makes the two spins' bands the same at every k-point. Of the orders that were searched, the best altermagnet lies 67 meV per Mn higher. That compares the best order of each sort on the structure and k-points of the search's rougher runs, and so leaves out what each gains by relaxing."]}}